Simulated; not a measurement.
{"formula": "C12H20N12Na2NiO18", "space_group": "P-1", "property": "electric field gradients and quadrupole couplings", "method": {"name": "r²SCAN+rVV10", "program": "our DFT code", "known_error": "In our tests on 74 crystals, 83 quadrupole couplings of various elements lay typically 10% from the measured ones, and within 25% four times in five, though small ones can be far off."}, "notes": ["The gradients are for atoms at rest. Vzz is the tensor's principal value of largest size. A coupling is the size of eQVzz/h, for the isotope's tabulated quadrupole moment Q (Stone, IAEA, INDC(NDS)-0833, 2021). A site's number counts its element's sites in the structure's order.", "The gradient at Ni is less sure than the known error says. In our repeats of gradients over 0.3 × 10²¹ V/m² that passed our other checks, our DFT code's and VASP's sizes differed by over a quarter at 17 of 48 sites of Ni and 12 of 44 of Ir, against 4% of all others.", "Our tests had no ²H, and no ¹⁴N in a molecule. Where water or a CH₃, NH₃ or NH₄ group turns, a measured coupling is an average, and can be far smaller.", "The remaining notes are on the crystal's structure and ground state.", "The gap in r²SCAN+rVV10 is typically 20 to 30% too narrow, by our tests."], "caution": "Some of these results are doubtful; see the notes after them.", "values": {"sites": {"Na": {"Vzz_1e21_V_per_m2": 0.32, "asymmetry": 0.47, "Vzz_axis": "at 68° to its shortest bond (to O)", "isotope": "23Na", "quadrupole_coupling_size_MHz": 0.814, "highest_NQR_line_MHz": 0.422}, "Ni": {"Vzz_1e21_V_per_m2": -23.1, "asymmetry": 0.22, "isotope": "61Ni", "quadrupole_coupling_size_MHz": 90.5, "highest_NQR_line_MHz": 45.6}, "C1": {"Vzz_1e21_V_per_m2": 2.53, "asymmetry": 0.56}, "C2": {"Vzz_1e21_V_per_m2": 2.57, "asymmetry": 0.61}, "C3": {"Vzz_1e21_V_per_m2": 2.56, "asymmetry": 0.6}, "C4": {"Vzz_1e21_V_per_m2": 2.75, "asymmetry": 0.62}, "C5": {"Vzz_1e21_V_per_m2": 2.75, "asymmetry": 0.63}, "C6": {"Vzz_1e21_V_per_m2": 2.78, "asymmetry": 0.47}, "O1": {"Vzz_1e21_V_per_m2": -14.2, "asymmetry": 0.83, "isotope": "17O", "quadrupole_coupling_size_MHz": 8.81, "highest_NQR_line_MHz": 2.4}, "O2": {"Vzz_1e21_V_per_m2": -14.0, "asymmetry": 0.49, "isotope": "17O", "quadrupole_coupling_size_MHz": 8.68, "highest_NQR_line_MHz": 2.5}, "O3": {"Vzz_1e21_V_per_m2": -12.3, "asymmetry": 0.73, "isotope": "17O", "quadrupole_coupling_size_MHz": 7.64, "highest_NQR_line_MHz": 2.11}, "O4": {"Vzz_1e21_V_per_m2": -12.5, "asymmetry": 0.7, "isotope": "17O", "quadrupole_coupling_size_MHz": 7.75, "highest_NQR_line_MHz": 2.16}, "O5": {"Vzz_1e21_V_per_m2": -12.3, "asymmetry": 0.79, "isotope": "17O", "quadrupole_coupling_size_MHz": 7.6, "highest_NQR_line_MHz": 2.08}, "O6": {"Vzz_1e21_V_per_m2": -12.4, "asymmetry": 0.32, "isotope": "17O", "quadrupole_coupling_size_MHz": 7.7, "highest_NQR_line_MHz": 2.26}, "O7": {"Vzz_1e21_V_per_m2": -12.2, "asymmetry": 0.83, "isotope": "17O", "quadrupole_coupling_size_MHz": 7.53, "highest_NQR_line_MHz": 2.05}, "O8": {"Vzz_1e21_V_per_m2": -13.4, "asymmetry": 0.86, "isotope": "17O", "quadrupole_coupling_size_MHz": 8.32, "highest_NQR_line_MHz": 2.25}, "O9": {"Vzz_1e21_V_per_m2": -13.7, "asymmetry": 0.56, "isotope": "17O", "quadrupole_coupling_size_MHz": 8.51, "highest_NQR_line_MHz": 2.42}, "N1": {"Vzz_1e21_V_per_m2": 5.49, "asymmetry": 0.47, "isotope": "14N", "quadrupole_coupling_size_MHz": 2.71, "highest_NQR_line_MHz": 2.35}, "N2": {"Vzz_1e21_V_per_m2": -6.55, "asymmetry": 0.52, "isotope": "14N", "quadrupole_coupling_size_MHz": 3.24, "highest_NQR_line_MHz": 2.85}, "N3": {"Vzz_1e21_V_per_m2": -6.45, "asymmetry": 0.52, "isotope": "14N", "quadrupole_coupling_size_MHz": 3.19, "highest_NQR_line_MHz": 2.81}, "N4": {"Vzz_1e21_V_per_m2": -6.31, "asymmetry": 0.51, "isotope": "14N", "quadrupole_coupling_size_MHz": 3.12, "highest_NQR_line_MHz": 2.74}, "N5": {"Vzz_1e21_V_per_m2": 5.99, "asymmetry": 0.63, "isotope": "14N", "quadrupole_coupling_size_MHz": 2.96, "highest_NQR_line_MHz": 2.69}, "N6": {"Vzz_1e21_V_per_m2": -6.26, "asymmetry": 0.49, "isotope": "14N", "quadrupole_coupling_size_MHz": 3.09, "highest_NQR_line_MHz": 2.7}, "H1": {"Vzz_1e21_V_per_m2": 3.9, "asymmetry": 0.11, "isotope": "2H", "quadrupole_coupling_size_MHz": 0.27, "highest_NQR_line_MHz": 0.21}, "H2": {"Vzz_1e21_V_per_m2": 3.8, "asymmetry": 0.12, "isotope": "2H", "quadrupole_coupling_size_MHz": 0.262, "highest_NQR_line_MHz": 0.205}, "H3": {"Vzz_1e21_V_per_m2": 2.37, "asymmetry": 0.23, "isotope": "2H", "quadrupole_coupling_size_MHz": 0.164, "highest_NQR_line_MHz": 0.132}, "H4": {"Vzz_1e21_V_per_m2": 2.4, "asymmetry": 0.23, "isotope": "2H", "quadrupole_coupling_size_MHz": 0.166, "highest_NQR_line_MHz": 0.134}, "H5": {"Vzz_1e21_V_per_m2": 2.85, "asymmetry": 0.15, "isotope": "2H", "quadrupole_coupling_size_MHz": 0.197, "highest_NQR_line_MHz": 0.155}, "H6": {"Vzz_1e21_V_per_m2": 2.44, "asymmetry": 0.24, "isotope": "2H", "quadrupole_coupling_size_MHz": 0.169, "highest_NQR_line_MHz": 0.137}, "H7": {"Vzz_1e21_V_per_m2": 2.07, "asymmetry": 0.17, "isotope": "2H", "quadrupole_coupling_size_MHz": 0.143, "highest_NQR_line_MHz": 0.114}, "H8": {"Vzz_1e21_V_per_m2": 2.49, "asymmetry": 0.23, "isotope": "2H", "quadrupole_coupling_size_MHz": 0.172, "highest_NQR_line_MHz": 0.139}, "H9": {"Vzz_1e21_V_per_m2": 3.68, "asymmetry": 0.11, "isotope": "2H", "quadrupole_coupling_size_MHz": 0.254, "highest_NQR_line_MHz": 0.198}, "H10": {"Vzz_1e21_V_per_m2": 3.9, "asymmetry": 0.1, "isotope": "2H", "quadrupole_coupling_size_MHz": 0.269, "highest_NQR_line_MHz": 0.209}}}, "structure": {"cell": {"a": 6.524, "b": 10.262, "c": 10.309, "alpha": 61.71, "beta": 82.42, "gamma": 72.71}, "sites": [["Na", "2i", 0.2372, 0.4718, 0.5978], ["Ni", "1a", 0, 0, 0], ["C", "2i", 0.0512, 0.6715, 0.8033], ["C", "2i", 0.1061, 0.0825, 0.1978], ["C", "2i", 0.1017, 0.7121, 0.0087], ["C", "2i", 0.3221, 0.9352, 0.6095], ["C", "2i", 0.4722, 0.2684, 0.1882], ["C", "2i", 0.4846, 0.6935, 0.6043], ["O", "2i", 0.0025, 0.3264, 0.6055], ["O", "2i", 0.0847, 0.5886, 0.7438], ["O", "2i", 0.1838, 0.6596, 0.1312], ["O", "2i", 0.2173, 0.9482, 0.2624], ["O", "2i", 0.2073, 0.0695, 0.5438], ["O", "2i", 0.2716, 0.0042, 0.9207], ["O", "2i", 0.3961, 0.3272, 0.0616], ["O", "2i", 0.4211, 0.2515, 0.8221], ["O", "2i", 0.4858, 0.3891, 0.4556], ["N", "2i", 0.0147, 0.1396, 0.0642], ["N", "2i", 0.0665, 0.1782, 0.2622], ["N", "2i", 0.1296, 0.6209, 0.9406], ["N", "2i", 0.361, 0.8415, 0.5426], ["N", "2i", 0.4066, 0.878, 0.7443], ["N", "2i", 0.4309, 0.3569, 0.2607], ["H", "2i", 0.0663, 0.7003, 0.2992], ["H", "2i", 0.0643, 0.2303, 0.6003], ["H", "2i", 0.1244, 0.135, 0.3682], ["H", "2i", 0.2276, 0.5091, 0.9903], ["H", "2i", 0.314, 0.1007, 0.8869], ["H", "2i", 0.3, 0.8841, 0.4379], ["H", "2i", 0.3223, 0.9629, 0.8461], ["H", "2i", 0.3378, 0.4698, 0.2103], ["H", "2i", 0.435, 0.2695, 0.905], ["H", "2i", 0.4343, 0.8007, 0.1937]], "relaxed_in": "r²SCAN+rVV10", "starting_structure": "a measured one from the Crystallography Open Database"}, "ground_state": {"method": "r²SCAN+rVV10", "program": "our DFT code", "energy_above_hull_meV_per_atom": 21, "magnetic_order": "none"}, "notes_on_the_results": {"notes": ["Where the asymmetry is near 1, Vzz's sign and axis say little.", "The remaining notes are on the crystal's structure and ground state.", "Its volume ends 7% smaller than in the measured structure from which it began. The calculation leaves out thermal and zero-point expansion."]}, "run_times": {"this_property": ["Our DFT code, r²SCAN+rVV10 single point with electric field gradients (65 atoms, 80 k-points): 40 s on 16 vCPUs (AMD EPYC)."]}}